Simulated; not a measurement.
{"formula": "LiCa3OsO6", "space_group": "R-3c", "property": "sound speeds, the Debye temperature, and rough estimates of the thermal conductivity", "method": {"name": "Christoffel's equation for sound, starting from the crystal as relaxed in LDA", "program": "dft", "run_in": "LDA", "by_quantity": ["Debye temperature, longitudinal speed of sound, transverse speed of sound: LDA, from the elastic constants"], "in_general": "The elastic constants, from strained cells in the ground state's own method, give the speeds and the Debye temperature. Cahill's model gives the conductivity of a glass, and Slack's formula a rough one for the crystal, with no scattering calculated and the anharmonicity guessed from Poisson's ratio. In our test on 51 measured crystals, with r²SCAN's elastic constants, Slack's was typically off by a factor of 2.6, either way. The ground state's own program gives the stresses. Our own scripts fit the elastic constants to them, and apply the published formulas."}, "values": {"longitudinal_sound_speed_of_a_polycrystal_in_km/s": 6.22, "shear_sound_speed_of_a_polycrystal_in_km/s": 3.47, "Debye_mean_of_the_sound_speeds_in_km/s": 3.86, "highest_sound_speed_in_any_direction_in_km/s": 6.48, "lowest_sound_speed_in_any_direction_in_km/s": 3.21, "acoustic_impedance_of_a_polycrystal_in_MRayl": 34.1, "Debye_temperature_from_the_elastic_constants_in_K": 511, "least_lattice_thermal_conductivity_at_300_K_by_Cahill's_model_in_W/(m_K)": 1.21, "lattice_thermal_conductivity_at_300_K_by_Slack's_formula_in_W/(m_K)": 5.8}, "structure": {"cell": {"a": 9.066, "c": 10.551}, "sites": [["Li", "6a", 0, 0, 0.25], ["Ca", "18e", 0.3567, 0, 0.25], ["Os", "6b", 0, 0, 0], ["O", "36f", 0.0261, 0.1847, 0.3922]], "relaxed_in": "LDA", "starting_structure": "a measured one from the Crystallography Open Database"}, "notes_on_the_results": {"notes": ["Sound, from the elastic constants by the DFT code's LDA: in a polycrystal 6.22 km/s lengthwise and 3.47 in shear, from a bulk modulus of 124 GPa, a shear modulus of 66.2 GPa and a density of 5.48 g/cm³. Its acoustic impedance is 34.1 MRayl.", "The three waves' speeds in km/s are 6.19, 3.56 and 3.21 along a; 6.48, 3.55 and 3.55 along c. Over all directions they range from 3.21 to 6.48.", "Debye temperature: 511 K, from a mean speed of 3.86 km/s, which is over the single crystal's directions and weights the slowest waves most.", "Cahill's model gives 1.21 W/(m K) at 300 K for the conductivity that its lattice would have as a glass, which is roughly the least that it could have.", "Slack's formula gives 5.8 W/(m K) at 300 K, for 22 atoms in the primitive cell and a Grüneisen parameter of 1.62, which is only guessed from Poisson's ratio, 0.27. No scattering of phonons was calculated."]}, "run_times": {"this_calculation": ["LDA relaxation in a fixed cell for the elastic constants, 5 runs (22 atoms, 11×11×11 k-mesh, spin-polarised): from 5.5 min (1 step) to 52 min (6 steps) on 16 vCPUs (Intel Xeon), summing to 2.7 h."]}}